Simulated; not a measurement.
{"formula": "CsSbClF3", "space_group": "I-42m", "property": "orbital make-up of the electronic states", "method": {"name": "r²SCAN, with Löwdin's projections of the states", "program": "our DFT code", "known_error": "In our tests on 61 crystals, our DFT code and VASP agreed within 0.05 eV on a centre and 1 point on a share nine times in ten, but another choice of orbitals often changes a share by 10 to 60% of itself, and typically moves a centre by 0.1 eV, or by 0.3 for an early metal's d and 0.7 for a metal's p."}, "notes": ["Our DFT code projects the states on free atoms' orbitals, made orthogonal by Löwdin's method, and our own script averages over energy, so counts and shares are approximate.", "A shell's centre is the mean energy of the middle 80% of its filled states, over all its element's atoms, and its marks are the means around their 10% and 90% points. Its count includes its share of the bonds, so a formally empty shell has one too.", "What a shell has below the lowest energy that is counted, as in the 2s bands of N, O and F, is left out, so its count can be short.", "Energies are from the valence-band top, and states are counted down to −12 eV, or −17 for Cs 5p and Sb 5s. A shell may have gaps between its marks, so its centre is a mean and needn't be a level. Weight in a distant band can pull a mark far out, and the centre too.", "The shares of the highest filled and the lowest empty state are means over any states that are degenerate with them. Those within 0.3 eV can differ, since a flatter band nearby can outweigh that state.", "The rest of the states lies in shells that aren't named, such as most elements' outer s, or in no orbital, as between the atoms. Most metals' empty p shells aren't projected on, so their neighbours' counts and shares take in part of that weight.", "The empty d shell of Cs isn't projected on, so the other atoms' shares take in part of that weight.", "These states are calculated without spin–orbit coupling, which would split Cs 5p and Sb 5p.", "The remaining notes are on the crystal's structure and ground state.", "The gap of a halide in r²SCAN is typically 25 to 35% too narrow, by our tests.", "With spin–orbit coupling a gap in r²SCAN is usually too narrow, so it needn't be nearer the real one than the gap without."], "structure": {"cell": {"a": 9.898, "c": 11.705}, "sites": [["Cs", "4d", 0, 0.5, 0.25], ["Cs", "4e", 0, 0, 0.1964], ["Sb", "8i", 0.2105, 0.2105, 0.459], ["Cl", "8f", 0.2912, 0, 0], ["F", "8i", 0.2209, 0.2209, 0.8148], ["F", "16j", 0.0316, 0.2243, 0.3829]], "relaxed_in": "r²SCAN", "starting_structure": "a measured one from the Crystallography Open Database"}, "values": {"filled_shells": {"Cs 5p": {"electrons_per_atom": 6.0, "centre_eV": -6.45, "lower_mark_eV": -6.6, "upper_mark_eV": -5.6}, "Sb 5s": {"electrons_per_atom": 1.7, "centre_eV": -6.05, "lower_mark_eV": -8.8, "upper_mark_eV": -0.6}, "Sb 5p": {"electrons_per_atom": 1.2, "centre_eV": -4.14, "lower_mark_eV": -5.3, "upper_mark_eV": -1.0}, "Cl 3p": {"electrons_per_atom": 5.6, "centre_eV": -1.52, "lower_mark_eV": -3.3, "upper_mark_eV": -0.8}, "F 2p": {"electrons_per_atom": 5.6, "centre_eV": -3.98, "lower_mark_eV": -6.0, "upper_mark_eV": -2.9}}, "shares_within_0.3_eV_of_the_valence_band_top_percent": {"Cl 3p": 44, "Sb 5s": 25, "F 2p": 18, "Sb 5p": 12, "the rest": 2}, "shares_within_0.3_eV_of_the_conduction_band_bottom_percent": {"Sb 5p": 74, "F 2p": 13, "Cl 3p": 1, "the rest": 13}, "shares_of_the_highest_filled_state_percent": {"Cl 3p": 43, "Sb 5s": 26, "F 2p": 17, "Sb 5p": 13, "the rest": 1}, "shares_of_the_lowest_empty_state_percent": {"Sb 5p": 73, "F 2p": 14, "the rest": 13}}, "ground_state": {"method": "r²SCAN", "program": "our DFT code", "energy_above_hull_meV_per_atom": 0, "magnetic_order": "none"}, "notes_on_the_results": {"notes": ["The highest energy at which Cs 5p holds most of the states is −6.32 eV, and the next band begins 0.90 eV above that."]}, "run_times": {"this_property": ["Our DFT code, r²SCAN single point with density of states (24 atoms, 4×4×4 k-mesh, 8×8×8 k-mesh for the density of states): 69 s on 16 vCPUs (AMD EPYC)."]}}